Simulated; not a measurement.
{"formula": "Ti2PtN", "space_group": "R-3m", "property": "orbital make-up of the electronic states", "method": {"name": "r²SCAN, with Löwdin's projections of the states", "program": "our DFT code", "known_error": "In our tests on 61 crystals, our DFT code and VASP agreed within 0.05 eV on a centre and 1 point on a share nine times in ten, but another choice of orbitals often changes a share by 10 to 60% of itself, and typically moves a centre by 0.1 eV, or by 0.3 for an early metal's d and 0.7 for a metal's p."}, "notes": ["Our DFT code projects the states on free atoms' orbitals, made orthogonal by Löwdin's method, and our own script averages over energy, so counts and shares are approximate.", "A shell's centre is the mean energy of the middle 80% of its filled states, over all its element's atoms, and its marks are the means around their 10% and 90% points. Its count includes its share of the bonds, so a formally empty shell has one too.", "What a shell has below the lowest energy that is counted, as in the 2s bands of N, O and F, is left out, so its count can be short.", "Energies are from the Fermi level, and states are counted down to −12 eV. A shell may have gaps between its marks, so its centre is a mean and needn't be a level. Weight in a distant band can pull a mark far out, and the centre too.", "Densities of states are of both spins, and are converged to about 5%, except beside narrow peaks and in dips. Those at the Fermi level are averaged over about 0.1 eV, so beside a steep edge they take in its tail.", "The rest of the states lies in shells that aren't named, such as most elements' outer s, or in no orbital, as between the atoms. Most metals' empty p shells aren't projected on, so their neighbours' counts and shares take in part of that weight.", "These states are calculated without spin–orbit coupling, which would split Pt 5d."], "values": {"filled_shells": {"Ti 3d": {"electrons_per_atom": 2.7, "centre_eV": -2.84, "lower_mark_eV": -6.2, "upper_mark_eV": -0.3}, "Pt 5d": {"electrons_per_atom": 8.9, "centre_eV": -3.81, "lower_mark_eV": -5.4, "upper_mark_eV": -1.7}, "N 2p": {"electrons_per_atom": 4.1, "centre_eV": -5.71, "lower_mark_eV": -7.0, "upper_mark_eV": -4.4}}, "states_at_the_fermi_level_per_eV_per_atom": 0.52, "mean_states_per_eV_per_atom_in_ranges_from_the_fermi_level": {"−1.5 to 0 eV": 0.62, "−0.3 to 0 eV": 0.57, "0 to 0.3 eV": 0.53, "0 to 1.5 eV": 0.69}, "shares_at_the_fermi_level_percent": {"Ti 3d": 69, "Pt 5d": 15, "N 2p": 2, "the rest": 14}, "states_at_the_fermi_level_per_eV_per_atom_of_its_element": {"Ti 3d": 0.72, "Pt 5d": 0.32, "N 2p": 0.051}}, "structure": {"cell": {"a": 2.955, "c": 20.099}, "sites": [["Ti", "6c", 0, 0, 0.2249], ["Pt", "3a", 0, 0, 0], ["N", "3b", 0, 0, 0.5]], "relaxed_in": "r²SCAN", "starting_structure": "a calculated one from the Alexandria database"}, "ground_state": {"method": "r²SCAN", "program": "our DFT code", "energy_above_hull_meV_per_atom": 78, "magnetic_order": "none"}, "notes_on_the_results": {"notes": ["Within 1.5 eV of the Fermi level the density of states, per eV and atom and averaged over about 0.1 eV, is highest (1.08) at the upper end of that range. Within 1.5 eV of the Fermi level it is lowest (0.47) at −0.75 eV.", "The remaining notes are on the crystal's structure and ground state.", "Another structure of this formula, one from Alexandria in space group Cmcm, lies 57 meV per atom below the crystal."]}, "run_times": {"this_property": ["Our DFT code, r²SCAN single point with density of states (4 atoms, 14×14×14 k-mesh, 26×26×26 k-mesh for the density of states): 19 s on 16 vCPUs (Intel Xeon)."]}}